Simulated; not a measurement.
{"formula": "Fe4Rh5Pt", "space_group": "P4/mmm", "property": "Bader charges", "method": {"name": "r²SCAN, with Bader's analysis of the density", "program": "our DFT code", "known_error": "In our tests on over 100 crystals, our DFT code's and VASP's mean charges of an element differed by 0.01 e in the median, and by about 0.3 e at most, in perchlorates, where our DFT code's match a calculation with all the electrons."}, "notes": ["Sites are numbered by element in the order of the structure's list, and are given only where an element's atoms differ by 0.05 e or more.", "A Bader charge is not an oxidation state: in a salt it's usually smaller, and in an alloy it also counts how the atoms share the space.", "Our own script averages the atoms' charges, and gives any maximum of the density on a bond between two like atoms of a non-metal or metalloid to those atoms.", "Electrons between the atoms, as in an electride, count as an atom's unless the density has a maximum there.", "The values leave out spin–orbit coupling.", "The remaining notes are on the crystal's structure and ground state.", "r²SCAN puts the magnetic metals Cr, Fe and Co too low in energy beside many of their compounds, so one that has been made can seem unstable, most of all where that element is among its competing phases.", "The magnetic orders were compared without spin–orbit coupling, which is strong on Rh, and can change which is lowest.", "r²SCAN can give a metal moments that are too large, or that the real one lacks, and can choose the wrong order."], "caution": "The crystal's structure or ground state is in some doubt; see the notes after the results.", "values": {"mean_charges_e": {"Fe": 0.7, "Rh": -0.49, "Pt": -0.33}, "charges_of_unlike_sites_e": {"Rh1": -0.67, "Rh2": -0.64, "Rh3": -0.25}, "mean_basin_volumes_Å3": {"Fe": 10.1, "Rh": 15.9, "Pt": 17.6}}, "structure": {"cell": {"a": 2.969, "c": 15.566}, "sites": [["Fe", "2g", 0, 0, 0.0976], ["Fe", "2g", 0, 0, 0.2932], ["Rh", "1c", 0.5, 0.5, 0], ["Rh", "2h", 0.5, 0.5, 0.1929], ["Rh", "2h", 0.5, 0.5, 0.3815], ["Pt", "1b", 0, 0, 0.5]], "relaxed_in": "r²SCAN", "starting_structure": "a calculated one from the Alexandria database"}, "ground_state": {"method": "r²SCAN", "program": "our DFT code", "energy_above_hull_meV_per_atom": 41, "magnetic_order": "ferromagnetic"}, "notes_on_the_results": {"notes": ["The remaining notes are on the crystal's structure and ground state.", "The crystal's relaxation moved far from the starting structure."]}, "run_times": {"this_property": ["Our DFT code, r²SCAN single point with Bader charges (10 atoms, 676 k-points, spin-polarised): 38 s on 16 vCPUs (Intel Xeon)."]}}